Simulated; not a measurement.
{"formula": "Pd6Cu5Ag", "space_group": "Cmmm", "property": "plasma frequency and Fermi velocity", "method": {"name": "r²SCAN", "program": "The DFT code and BoltzTraP2 26.3.1", "known_error": "In our tests on 28 metals, its plasma frequencies missed the measured ones by 13% in the median and were mostly too high, most of all in the magnets Fe and FeSn, at 1.7 and 2.6 times the measured."}, "notes": ["BoltzTraP2 interpolated the bands from 3962 irreducible k-points. The sums over the Fermi surface are at 300 K, without spin–orbit coupling. The plasma frequency is Drude's, unscreened. All electrons are taken to have one mean free path λ, which isn't calculated. Correlations that make electrons heavier are left out."], "structure": {"cell": {"a": 3.911, "b": 11.776, "c": 7.166}, "sites": [["Pd", "4k", 0, 0, 0.2355], ["Pd", "8n", 0, 0.3308, 0.2428], ["Cu", "2b", 0.5, 0, 0], ["Cu", "4i", 0, 0.1672, 0], ["Cu", "4j", 0, 0.1698, 0.5], ["Ag", "2c", 0.5, 0, 0.5]], "relaxed_in": "r²SCAN", "starting_structure": "a calculated one from the Alexandria database"}, "values": {"plasma_frequency_eV": 6.27, "rms_fermi_velocity_1e5_m_per_s": 6.78, "resistivity_times_mean_free_path_1e-16_ohm_m2": 9.42, "lowest_plasma_frequency_eV": 5.95, "highest_plasma_frequency_eV": 6.47, "resistivity_times_mean_free_path_along_best_axis_1e-16_ohm_m2": 8.41, "resistivity_times_mean_free_path_along_worst_axis_1e-16_ohm_m2": 11.9}, "ground_state": {"method": "r²SCAN", "program": "dft", "energy_above_hull_meV_per_atom": 34, "magnetic_order": "none"}, "notes_on_the_results": {"notes": ["The plasma frequency is 6.47 eV along b, 6.36 along a and 5.95 along c, with a root mean square of 6.27. On their own k-mesh, these sums have 0.45 states per eV and atom at the Fermi level.", "The resistivity times λ is 8.41 × 10⁻¹⁶ Ω m² along b, 8.65 along a and 11.9 along c, with a harmonic mean of 9.42."]}, "run_times": {"this_property": ["r²SCAN single point with band energies, 16 runs (12 atoms, 300 k-points): from 7 s (bands at 88 k-points) to 51 s (bands at 660 k-points) on 16 vCPUs, summing to 7.9 min.", "BoltzTraP2, band interpolation and Boltzmann transport, 4 runs (12 atoms, 12 bands): from 18 s (88 irreducible k-points) to 45 s (1,428 irreducible k-points) on 4 vCPUs, summing to 1.9 min.", "BoltzTraP2, band interpolation and Boltzmann transport (12 atoms, 12 bands, 3,962 irreducible k-points): 70 s on 32 vCPUs (AMD EPYC).", "Together these used 2.8 vCPU-hours."]}}